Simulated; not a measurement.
{"material": "amorphous SiO₂/largely crystalline HfO₂ with an oxide layer of 75% Nb and 25% Ge", "family": "dipole layers between amorphous silica and largely crystalline hafnia", "design": {"dopant": "Ge", "codopant": "Nb", "share": 75}, "added_cations_1e14_per_cm2": {"Ge": 1.81, "Nb": 5.44}, "method": "Learned potentials made this structure. NEP89 quenched the two films, and PET-MAD relaxed them, and then, with every mass set to 25 u, melted the middle of the stack at 5000 K, held it at 3200 K for 4.5 ps, cooled it to 1400 K in 9 ps and then to 100 K, and relaxed it. r²SCAN at 500 eV (PAW, Γ point, dipole correction) then relaxed it for up to 12 steps, towards 0.12 eV/Å. Atoms tagged 0 stayed where the potentials put them, and those tagged 2 moved as one body. The undoped stacks' and crystalline oxides' values were calculated beforehand in the DFT code, with the same PAW files. A threshold shift is the vacuum step of a blank, which is the same stack with a layer of HfO₂, less this stack's.", "check_against_measurements": "This method missed its check: for six elements, differences between mean shifts were 0.32 V off, where 0.25 was allowed and predicting no change gives 0.44. That supports a large change's direction, and not its size. The other quantities are unchecked. No measured shift was compared for Ge. No measured shift was compared for Nb.", "limits": "There is no silicon channel, gate metal or fixed charge, and the layer was put at the interface by hand. The potentials have no explicit long-range electrostatics. PET-MAD's energies favour large dipoles more than r²SCAN's do, so it probably exaggerates differences between layers. The slab's free faces can set its gap. The melt's height is fixed by an assumed volume for each oxide, which the added thickness mostly repeats.", "note": "This is one small glass. Its step scatters from glass to glass by 0.6 to 1.2 V, depending on the layer, so only the mean of many is a prediction. A state's shares are as the DFT code divides it among the atoms, and another division would give other shares.", "zero_of_the_shifts": "The blank only adds HfO₂ to HfO₂, which should shift nothing, yet its vacuum step lies 0.26 ± 0.05 V from that of the stack with no layer, for an unknown cause. So the zero of these shifts is unsure by about that much, and those from the blank were mostly more negative than the measured ones. This layer's mean shift is negative from the blank and positive from the stack with no layer, so the calculation doesn't show which way it moves a threshold.", "threshold_shift_of_all_cells_V": {"mean": -0.16, "standard_error": 0.061, "cells": 126, "mean_from_the_stack_with_no_layer": 0.1}, "r2SCAN": {"vacuum_step_hafnia_less_silica_eV": -1.978, "slab_gap_eV": 3.02, "highest_filled_state_shares": {"Si": 0.0, "O": 0.95, "Hf": 0.05, "Ge": 0.0, "Nb": 0.0}, "lowest_empty_state_shares": {"Si": 0.01, "O": 0.33, "Hf": 0.06, "Ge": 0.01, "Nb": 0.6}, "threshold_shift_V": 0.373, "largest_force_left_eV_per_angstrom": 0.058, "dopants": {"Ge": {"effective_coordination_number": 4.32, "oxygen_bond_angstrom": 1.782, "share_of_its_oxygens_on_Si": 0.0, "share_of_its_oxygens_on_Hf": 0.67}, "Nb": {"effective_coordination_number": 5.02, "oxygen_bond_angstrom": 1.95, "share_of_its_oxygens_on_Si": 0.25, "share_of_its_oxygens_on_Hf": 0.61}}, "Si_O_Si_bridges": 44, "oxygens_on_one_Si": 8, "O_O_bonds": 0}, "structure_from_the_learned_potentials": {"cell_angstrom": [10.5, 10.5, 30.0], "elements": "Si Si O O Si O O Si O Si Si Si O O O O Si Si O O O O Si O O O O O Si O Si O O O O O Si O Si O Si O O O O O O O O O Si O Si Si Si Si O Si O O O O O Si Si O O O O O O Si O Hf O Hf O O O O O O O O O Hf O Hf Hf O O O O O O Hf Hf O Hf Hf O O O O O O Hf Hf O Hf Hf Hf O O Hf O Hf O O Hf O Hf O O Hf Hf O Hf O O O O O O Hf O O O O Hf O Hf O O Ge O O O O O O Nb O Nb Nb O O O Nb O O O O O Ge O Nb O O Nb O", "tags": "011000010001101000101101010110100101011010111000000101110001111011010101222121111121211212211212111121122221112122212222222212112221112211221111111111111111111111111111111", "positions_angstrom": [[4.136, 7.156, 6.528], [7.365, 8.737, 12.8], [7.758, 2.645, 11.408], [8.192, 3.64, 8.846], [0.783, 10.255, 6.18], [3.46, 0.611, 9.212], [5.888, 6.121, 8.747], [3.934, 6.43, 11.809], [10.328, 5.417, 8.125], [1.398, 2.364, 6.674], [1.23, 7.497, 6.099], [5.243, 5.018, 13.885], [10.229, 6.656, 12.165], [1.045, 3.868, 6.25], [2.807, 2.716, 10.501], [9.166, 0.664, 9.045], [3.33, 0.616, 7.605], [4.938, 7.411, 9.144], [7.15, 8.562, 14.428], [4.761, 0.127, 7.066], [5.762, 1.417, 12.728], [5.044, 6.362, 13.003], [5.347, 4.935, 7.725], [1.3, 9.72, 15.295], [4.253, 4.158, 8.634], [3.766, 4.48, 16.808], [7.31, 9.97, 7.281], [1.321, 6.942, 10.145], [8.925, 6.608, 11.175], [4.71, 5.647, 6.409], [8.642, 3.555, 10.398], [0.608, 2.029, 8.055], [0.932, 1.259, 5.545], [1.126, 0.734, 10.35], [3.703, 7.352, 8.087], [3.758, 5.004, 11.103], [5.804, 9.42, 7.349], [5.388, 3.016, 10.671], [5.365, 4.547, 16.756], [8.168, 1.87, 6.9], [10.496, 1.534, 9.486], [9.794, 10.191, 6.776], [0.243, 0.952, 13.297], [3.589, 0.326, 11.657], [2.505, 6.838, 12.439], [0.265, 6.257, 5.656], [1.03, 7.616, 7.729], [5.348, 8.243, 6.281], [2.071, 10.156, 7.198], [5.714, 8.797, 8.853], [7.937, 3.423, 7.273], [10.087, 2.828, 10.367], [8.584, 0.428, 7.523], [2.711, 1.092, 10.53], [4.03, 3.726, 10.185], [1.14, 7.35, 11.736], [6.418, 3.913, 7.096], [10.377, 4.962, 6.563], [2.784, 7.264, 5.671], [4.442, 7.452, 10.669], [0.985, 8.875, 12.296], [8.57, 5.049, 10.996], [0.746, 2.762, 15.251], [0.256, 6.779, 8.894], [4.93, 0.033, 12.556], [7.704, 7.408, 11.888], [2.973, 2.084, 6.975], [9.366, 7.208, 9.694], [0.846, 8.879, 5.329], [6.623, 1.912, 19.071], [8.918, 4.305, 6.318], [6.267, 2.757, 12.0], [3.498, 0.293, 24.607], [10.117, 7.29, 23.144], [5.984, 2.041, 22.843], [8.805, 5.681, 20.454], [5.981, 5.54, 22.851], [4.725, 3.672, 21.027], [3.432, 5.405, 19.388], [4.285, 7.068, 17.371], [0.987, 5.846, 18.934], [5.641, 9.488, 18.302], [0.732, 9.039, 22.851], [6.04, 3.034, 16.875], [0.73, 5.541, 22.857], [1.681, 5.258, 20.629], [3.7, 1.978, 16.117], [2.204, 2.041, 24.235], [5.238, 1.115, 17.405], [8.746, 3.789, 24.612], [8.707, 2.046, 22.648], [3.885, 10.121, 16.687], [7.398, 10.17, 20.467], [3.46, 2.048, 22.651], [7.237, 4.336, 20.298], [10.117, 3.791, 23.14], [2.458, 6.072, 17.605], [1.953, 3.132, 20.353], [2.936, 0.358, 15.005], [5.732, 9.004, 20.248], [5.982, 9.04, 22.848], [7.463, 7.388, 16.876], [2.1, 8.232, 17.434], [3.458, 9.039, 22.655], [3.495, 3.79, 24.61], [8.704, 5.54, 22.655], [2.203, 5.539, 24.24], [0.575, 1.78, 19.524], [4.876, 0.265, 21.065], [5.281, 5.361, 20.119], [2.203, 9.039, 24.239], [9.054, 8.954, 20.081], [8.746, 0.293, 24.602], [8.744, 7.29, 24.614], [7.452, 9.039, 24.236], [9.043, 2.451, 19.449], [10.12, 0.291, 23.135], [6.305, 3.789, 24.661], [3.455, 5.54, 22.654], [7.454, 2.041, 24.232], [3.494, 7.29, 24.608], [4.87, 0.291, 23.137], [6.307, 0.292, 24.661], [1.055, 3.789, 24.667], [7.898, 1.542, 20.743], [7.452, 5.539, 24.238], [10.212, 4.335, 20.993], [3.577, 1.911, 20.555], [1.057, 0.292, 24.662], [1.054, 7.292, 24.671], [6.304, 7.291, 24.664], [3.925, 1.658, 18.701], [1.973, 0.583, 20.579], [9.751, 0.472, 20.885], [4.866, 3.79, 23.136], [8.706, 9.037, 22.653], [0.643, 3.198, 18.043], [2.676, 2.042, 13.93], [0.732, 2.042, 22.848], [4.867, 7.288, 23.138], [6.774, 0.237, 16.276], [2.048, 8.972, 20.718], [8.935, 9.41, 18.025], [2.004, 7.125, 21.227], [3.925, 8.718, 17.761], [3.717, 4.467, 14.089], [6.051, 9.429, 12.126], [8.76, 5.263, 18.404], [5.86, 5.243, 15.377], [3.636, 8.856, 19.546], [6.064, 5.033, 18.169], [10.442, 9.823, 13.642], [0.744, 0.52, 17.896], [10.389, 3.783, 16.48], [0.376, 9.284, 17.255], [8.723, 9.631, 12.782], [1.523, 4.966, 16.112], [10.297, 7.394, 17.028], [2.697, 3.388, 15.24], [0.528, 8.939, 19.401], [8.647, 2.93, 16.966], [5.124, 7.175, 21.004], [9.436, 9.607, 15.544], [6.152, 3.962, 13.079], [8.886, 6.395, 16.994], [9.254, 5.219, 15.776], [7.531, 3.442, 18.331], [4.306, 10.02, 13.947], [9.856, 7.29, 21.062], [7.713, 9.186, 16.183], [7.536, 7.559, 19.999]]}, "structure_after_r2SCAN": {"cell_angstrom": [10.5, 10.5, 30.0], "elements": "Si Si O O Si O O Si O Si Si Si O O O O Si Si O O O O Si O O O O O Si O Si O O O O O Si O Si O Si O O O O O O O O O Si O Si Si Si Si O Si O O O O O Si Si O O O O O O Si O Hf O Hf O O O O O O O O O Hf O Hf Hf O O O O O O Hf Hf O Hf Hf O O O O O O Hf Hf O Hf Hf Hf O O Hf O Hf O O Hf O Hf O O Hf Hf O Hf O O O O O O Hf O O O O Hf O Hf O O Ge O O O O O O Nb O Nb Nb O O O Nb O O O O O Ge O Nb O O Nb O", "tags": "011000010001101000101101010110100101011010111000000101110001111011010101222121111121211212211212111121122221112122212222222212112221112211221111111111111111111111111111111", "positions_angstrom": [[4.136, 7.156, 6.528], [7.274, 8.669, 12.653], [7.752, 2.61, 11.365], [8.192, 3.64, 8.846], [0.783, 10.255, 6.18], [3.46, 0.611, 9.212], [5.888, 6.121, 8.747], [3.897, 6.408, 11.782], [10.328, 5.417, 8.125], [1.398, 2.364, 6.674], [1.23, 7.497, 6.099], [5.169, 4.938, 13.781], [10.184, 6.685, 12.159], [1.045, 3.868, 6.25], [2.764, 2.712, 10.471], [9.166, 0.664, 9.045], [3.33, 0.616, 7.605], [4.938, 7.411, 9.144], [7.055, 8.423, 14.253], [4.761, 0.127, 7.066], [5.762, 1.365, 12.684], [4.999, 6.33, 12.977], [5.347, 4.935, 7.725], [1.152, 9.526, 15.116], [4.253, 4.158, 8.634], [3.568, 4.27, 16.615], [7.31, 9.97, 7.281], [1.317, 6.875, 10.14], [8.907, 6.59, 11.13], [4.71, 5.647, 6.409], [8.654, 3.535, 10.386], [0.608, 2.029, 8.055], [0.932, 1.259, 5.545], [1.107, 0.704, 10.331], [3.703, 7.352, 8.087], [3.758, 4.978, 11.083], [5.804, 9.42, 7.349], [5.352, 2.941, 10.622], [5.162, 4.356, 16.588], [8.168, 1.87, 6.9], [10.494, 1.528, 9.475], [9.794, 10.191, 6.776], [0.192, 0.843, 13.199], [3.547, 0.311, 11.631], [2.468, 6.798, 12.432], [0.265, 6.257, 5.656], [1.03, 7.616, 7.729], [5.348, 8.243, 6.281], [2.071, 10.156, 7.198], [5.714, 8.797, 8.853], [7.937, 3.423, 7.273], [10.102, 2.821, 10.365], [8.584, 0.428, 7.523], [2.68, 1.088, 10.51], [4.01, 3.698, 10.165], [1.119, 7.322, 11.71], [6.418, 3.913, 7.096], [10.377, 4.962, 6.563], [2.784, 7.264, 5.671], [4.4, 7.444, 10.656], [0.978, 8.866, 12.194], [8.605, 5.023, 10.984], [0.649, 2.469, 15.148], [0.256, 6.779, 8.894], [4.901, 0.003, 12.491], [7.622, 7.344, 11.757], [2.973, 2.084, 6.975], [9.37, 7.223, 9.677], [0.846, 8.879, 5.329], [6.375, 1.654, 18.819], [8.918, 4.305, 6.318], [6.253, 2.702, 11.936], [3.229, 0.039, 24.351], [9.849, 7.037, 22.888], [5.715, 1.788, 22.588], [8.544, 5.432, 20.198], [5.712, 5.287, 22.595], [4.474, 3.414, 20.784], [3.2, 5.189, 19.168], [4.071, 6.869, 17.113], [0.752, 5.63, 18.665], [5.393, 9.274, 18.055], [0.463, 8.785, 22.595], [5.822, 2.835, 16.657], [0.461, 5.288, 22.601], [1.421, 5.04, 20.366], [3.51, 1.803, 15.875], [1.936, 1.788, 23.98], [5.014, 0.903, 17.166], [8.477, 3.536, 24.356], [8.438, 1.793, 22.392], [3.609, 9.954, 16.471], [7.135, 9.906, 20.23], [3.191, 1.794, 22.396], [7.003, 4.07, 20.086], [9.848, 3.537, 22.885], [2.26, 5.868, 17.376], [1.72, 2.916, 20.111], [2.734, 0.237, 14.751], [5.459, 8.772, 19.998], [5.713, 8.786, 22.592], [7.252, 7.186, 16.638], [1.88, 8.018, 17.205], [3.189, 8.785, 22.399], [3.227, 3.537, 24.354], [8.435, 5.286, 22.399], [1.935, 5.286, 23.984], [0.298, 1.58, 19.341], [4.617, 0.023, 20.814], [5.04, 5.114, 19.92], [1.934, 8.786, 23.983], [8.799, 8.696, 19.848], [8.477, 0.04, 24.346], [8.476, 7.037, 24.358], [7.184, 8.786, 23.98], [8.763, 2.204, 19.209], [9.852, 0.038, 22.879], [6.036, 3.536, 24.405], [3.186, 5.286, 22.398], [7.186, 1.788, 23.976], [3.226, 7.036, 24.353], [4.601, 0.038, 22.881], [6.038, 0.039, 24.406], [0.786, 3.536, 24.412], [7.612, 1.285, 20.492], [7.184, 5.286, 23.983], [9.959, 4.069, 20.728], [3.314, 1.672, 20.297], [0.788, 0.038, 24.406], [0.786, 7.039, 24.415], [6.036, 7.038, 24.408], [3.688, 1.44, 18.45], [1.71, 0.353, 20.346], [9.48, 0.233, 20.645], [4.598, 3.537, 22.88], [8.438, 8.783, 22.397], [0.358, 2.999, 17.864], [2.568, 1.957, 13.657], [0.464, 1.789, 22.592], [4.598, 7.035, 22.882], [6.583, 0.051, 16.079], [1.799, 8.732, 20.471], [8.68, 9.21, 17.826], [1.768, 6.891, 21.005], [3.692, 8.52, 17.496], [3.653, 4.351, 13.932], [5.976, 9.39, 11.993], [8.521, 5.037, 18.147], [5.746, 5.106, 15.288], [3.378, 8.63, 19.289], [5.837, 4.81, 18.005], [10.314, 9.721, 13.502], [0.482, 0.3, 17.724], [10.216, 3.562, 16.258], [0.173, 9.084, 17.031], [8.622, 9.574, 12.614], [1.329, 4.77, 15.875], [10.04, 7.224, 16.781], [2.559, 3.24, 15.0], [0.276, 8.68, 19.179], [8.425, 2.753, 16.707], [4.871, 6.946, 20.762], [9.285, 9.499, 15.386], [6.128, 3.93, 12.98], [8.661, 6.173, 16.734], [9.092, 5.009, 15.524], [7.317, 3.195, 18.089], [4.272, 9.976, 13.876], [9.624, 7.021, 20.814], [7.554, 9.02, 16.031], [7.309, 7.282, 19.749]]}, "run_times": ["melt and quench of 2 cells with the learned potential PET-MAD, 64 runs (171 atoms): 3,231 to 6,951 s each on 4 vCPUs (AMD EPYC).", "r²SCAN relaxation, 127 runs (171 atoms): 97 to 907 s each on 16 vCPUs (AMD EPYC, Intel Xeon).", "HSE06 single point, 4 runs (171 atoms): 388 to 1,281 s each on 16 vCPUs (AMD EPYC, Intel Xeon)."]}